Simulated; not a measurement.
{"formula": "Dy(SeO3)Cl", "space_group": "Pnma", "property": "electronic permittivity and Born charges", "method": {"name": "HSE06 perturbation theory, with the ions held, on the structure from r²SCAN", "program": "our DFT code", "known_error": "In our tests of HSE06 on 19 crystals without moments, the electronic permittivity was typically 2% from the measured one, and at worst 35% too low, but no tested crystal had 4f in the core."}, "notes": ["The indices and the reflectance, at normal incidence, hold well below the gap and above the vibrations, and the polarisability is by Clausius and Mossotti's relation. A single permittivity is a mean over directions, and the single index and the reflectance follow from the mean electronic permittivity. The principal indices are listed lowest first, and the birefringence is their spread.", "Tensors have x along a and y in the plane of a and b, and a Born tensor is that of the atom at its site's listed position, with a row for each direction of the field. An element's sites are numbered in the structure's order.", "The structure's stability wasn't tested in HSE06.", "The remaining notes are on the crystal's structure and ground state.", "Dy is calculated as trivalent, with its 4f electrons held in the core, so their moment and levels are left out. Its PAW file is pslibrary's, regenerated with an added f projector that was set by agreement with VASP.", "The gap in r²SCAN is usually too narrow, but the 4f levels that are left out, above all Pr's and Tb's, can really lie inside a wide gap, and make the real one narrower still."], "structure": {"cell": {"a": 7.286, "b": 6.938, "c": 8.79}, "sites": [["Dy", "4c", 0.1035, 0.25, 0.0385], ["Se", "4c", 0.2113, 0.25, 0.6323], ["Cl", "4c", 0.436, 0.25, 0.1846], ["O", "4c", 0.2504, 0.25, 0.8198], ["O", "8d", 0.1407, 0.573, 0.0691]], "relaxed_in": "r²SCAN", "starting_structure": "a calculated one from the Materials Project"}, "values": {"electronic_permittivity": 3.06, "refractive_index": 1.75, "principal_refractive_indices": [1.705, 1.743, 1.796], "birefringence": 0.091, "reflectance_below_the_gap": 0.074, "electronic_polarisability_Å3_per_formula_unit": 10.8, "electronic_permittivity_tensor": [[2.91, 0, 0], [0, 3.04, 0], [0, 0, 3.22]], "born_charges_e": [{"site": "Dy", "mean": 4.09, "tensor": [[3.8, 0, -0.23], [0, 4.12, 0], [-0.03, 0, 4.35]]}, {"site": "Se", "mean": 2.87, "tensor": [[2.27, 0, -0.73], [0, 2.97, 0], [-0.54, 0, 3.38]]}, {"site": "Cl", "mean": -1.27, "tensor": [[-1.46, 0, -0.57], [0, -0.79, 0], [-0.6, 0, -1.56]]}, {"site": "O1", "mean": -1.85, "tensor": [[-1.13, 0, 0.97], [0, -0.81, 0], [0.13, 0, -3.61]]}, {"site": "O2", "mean": -1.92, "tensor": [[-1.74, -0.24, -0.38], [-0.77, -2.75, -0.31], [-0.81, -0.5, -1.28]]}]}, "ground_state": {"method": "r²SCAN", "program": "our DFT code", "energy_above_hull_meV_per_atom": 0, "magnetic_order_without_4f_moments": "none"}, "run_times": {"this_property": ["Our DFT code, HSE06 single point (24 atoms, 8 k-points): 65 s on 16 vCPUs (AMD EPYC).", "Our DFT code, HSE06 DFPT permittivity and Born charges with their ground state (24 atoms, 8 k-points): 12 min on 16 vCPUs (AMD EPYC).", "Together these used 3.4 vCPU-hours."]}}